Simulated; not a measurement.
{"title": "F* + H* → HF(g), at two top atoms that face each other across a trough (Si–F and Si–H) on otherwise H-covered Si(110)", "sort": "recombinative desorption", "process": "epitaxy on Si from the vapour, or its doping, pretreatment or contamination", "equation": "F* + H* → HF(g)", "surface": "H-covered Si(110): unreconstructed. Each dangling bond bears H, except at the reacting site. The site is two top atoms that face each other across a trough (Si and Si), of which the first bears F and the second H. In the equation, * marks a group on the surface.", "series": [{"series": "recombinative desorption, as the reaction changes (crystal: Si; face: (110); cover of the other sites: H; site: two top atoms that face each other across a trough)", "what_changes": "the reaction", "here": "F* + H* → HF(g), at two top atoms that face each other across a trough (Si–F and Si–H)"}, {"series": "recombinative desorption, as the site changes (reaction: F* + H* → HF(g); crystal: Si; face: (110); cover of the other sites: H)", "what_changes": "the site", "here": "at two top atoms that face each other across a trough (Si–F and Si–H)"}, {"series": "recombinative desorption, as the crystal changes (reaction: F* + H* → HF(g); face: (110); cover of the other sites: H; site: two top atoms that face each other across a trough)", "what_changes": "the crystal", "here": "Si, at two top atoms that face each other across a trough (Si–F and Si–H)"}, {"series": "recombinative desorption, as the site's atoms change (reaction: F* + H* → HF(g); crystal: Si; face: (110); cover of the other sites: H; site: two top atoms that face each other across a trough)", "what_changes": "the site's atoms", "here": "at two top atoms that face each other across a trough (Si–F and Si–H)"}], "method": {"slab": "The slab has 5 atomic layers, and was built at the bulk's r²SCAN+rVV10 lattice constants. Its lowest layer is held, as is the underside's ending of H. The top's reconstruction and cover were chosen, and weren't tested against others. For this record DFT relaxed all but the 24 held atoms of the slab's 84 (Si₆₀H₂₃F), in a periodic cell of 11.53 by 10.87 Å at 90° (1.25 nm²) that is 25 Å high.", "dft": "Plane-wave PAW DFT in our DFT code, with a cutoff of 570 eV (around which the plane waves fade out), a 2×2 mesh of k-points shifted from Γ by 0.5 and 0.5 of a step, Gaussian smearing of 0.02 eV and a dipole correction. Each gas is one molecule in a box, at the same cutoff. Structures were converged on r²SCAN+rVV10's own forces, to 0.03 eV/Å unless a doubt says otherwise, by our optimiser, in which a learned potential only chooses the next point. Each energy is then a single point with a search for lower electronic states, magnetic ones included. The values in HSE06-D3(BJ), rev-vdW-DF2 and RPBE are such single points on r²SCAN+rVV10's structures, and not those methods' own minima or saddles. RPBE has no dispersion term, so can put a state that dispersion binds, as it does a large adsorbed molecule, far too high.", "search": "Paths were searched with the potential PET-MAD (PET-MAD-S 1.6, learned from r²SCAN without spin), with D3(BJ) added. From 1 choice of reacting atoms it relaxed 80 poses with the bonds half made, tried to climb from 1 of them to saddles, and drove the bonds from 10 other starts, and found 7 paths, repeats included. One of the lowest paths was then tried in DFT. A lower path, or another reaction altogether, may exist.", "clusters": "A value “on a cluster” is the slab's in HSE06-D3(BJ), plus the named method's less HSE06-D3(BJ)'s on H17FSi8, which is cut from each structure around the reacting atoms, with H on its 12 cut bonds. A gas is its own cluster. Those runs are our DFT code's, all-electron and scalar-relativistic, with the functionals in x2c-TZVPPall with added diffuse functions, and with no counterpoise correction. CCSD(T) is on restricted Hartree–Fock orbitals, with a frozen core and frozen natural orbitals, in x2c-TZVPPall, and MP2 adds the step to x2c-QZVPPall with diffuse functions, without extrapolating. Whatever the cluster leaves out, such as most of a molecule's binding by dispersion, stays the hybrid's.", "zero_point_terms": "They are harmonic, from the vibrations of 14 atoms at and around the reacting bonds, with all the others held. Each is for r²SCAN+rVV10's own states, and needn't suit a method whose value is between others."}, "known_errors": ["This sort of step missed our check against measurements. Against 6 measured barriers to the desorption of H₂ from Si, Ge and diamond, and of HCl and HBr from Ge, with zero-point terms added and the lowest of our mechanisms for each, r²SCAN+rVV10 was off by 0.33 eV on average (15% of their mean size), and too high in 4. On the same structures the error was 0.34 eV (15%) in HSE06-D3(BJ), 0.43 eV (19%) in rev-vdW-DF2, 0.49 eV (21%) in RPBE. Of 8 differences over 0.3 eV between those cases, r²SCAN+rVV10 had the right sign in 8, and was off by 0.63 eV (39%) on average. Most of the references rest on desorption peaks with an assumed prefactor, and are uncertain by about 15%. The largest misses, on diamond, are each for one mechanism. ", "In 94 random steps of this kind, a second search with two to four times the tries found a path more than 0.1 eV lower, or one with no barrier, in 6, where barriers averaged 1.0 eV. Six slower ones hadn't ended, and neither search can find a mechanism that wasn't among its routes.", "On our structures, mostly of non-metals, VASP's single points repeated 133 of r²SCAN+rVV10's barriers to 0.008 eV on average (1% of their mean size), and 159 reaction energies to 0.012 eV (1%). A finer k-mesh moved such values by under 0.01 eV on average (under 1%), and by 0.17 eV at most.", "Energies are electronic ones, extrapolated to no smearing, with no zero-point, thermal or entropy terms and no spin–orbit coupling. They hold for this slab and coverage, and the slab's size wasn't varied for this case."], "doubts": ["Some of these results are doubtful; see the notes after them."], "reacting_bonds": {"site_and_mechanism": "the two groups join and leave", "bonds_to_form": ["F83–H84"], "bonds_to_break": ["Si8–H84"], "bonds_free_to_break_or_stay": ["Si5–F83"]}, "outcome": "No saddle was found. The path rose to a shallow minimum 3.23 eV above its start. So as far as it was followed, the step needs only the rise to the products apart. The rest of the way to the gas wasn't calculated.", "values": [{"quantity": "rise with no saddle", "definition": "The energy of the products apart less that of the surface before the step. r²SCAN+rVV10 found no saddle on the way. The other methods didn't test for one.", "eV": {"r²SCAN+rVV10": 3.31, "CCSD(T) on a cluster": null, "HSE06-D3(BJ)": 3.15, "rev-vdW-DF2": 3.22, "RPBE": 2.89, "ωB97M-V on a cluster": null}, "agreement": "The slab's 3 methods with dispersion span 0.16 eV, or 5% of r²SCAN+rVV10's value.", "zero_point_term_to_add_eV": {"r²SCAN+rVV10": -0.04}}, {"quantity": "largest rise", "definition": "Each method's own largest rise from one state to a later one, between the reactants and the products, among the states that it calculated. In r²SCAN+rVV10 it's from the surface before the step to the products apart.", "eV": {"r²SCAN+rVV10": 3.31, "CCSD(T) on a cluster": null, "HSE06-D3(BJ)": 3.17, "rev-vdW-DF2": 3.22, "RPBE": 3.03, "ωB97M-V on a cluster": null}, "agreement": "The slab's 3 methods with dispersion span 0.14 eV, or 4% of r²SCAN+rVV10's value.", "zero_point_term_to_add_eV": {"r²SCAN+rVV10": -0.04}}, {"quantity": "reaction energy", "definition": "The energy of the products apart less that of the surface before the step. It's negative where the step releases energy. The surface after is the lowest of 3 relaxed forms.", "eV": {"r²SCAN+rVV10": 3.31, "CCSD(T) on a cluster": null, "HSE06-D3(BJ)": 3.15, "rev-vdW-DF2": 3.22, "RPBE": 2.89, "ωB97M-V on a cluster": null}, "agreement": "The slab's 3 methods with dispersion agree on the sign, and span 0.16 eV, or 5% of r²SCAN+rVV10's value. RPBE, without dispersion, has the same sign as r²SCAN+rVV10.", "zero_point_term_to_add_eV": {"r²SCAN+rVV10": -0.04}}, {"quantity": "reaction energy before anything leaves", "definition": "The energy of the path's end less that of the surface before the step.", "eV": {"r²SCAN+rVV10": 3.24, "CCSD(T) on a cluster": 3.42, "HSE06-D3(BJ)": 3.17, "rev-vdW-DF2": 2.98, "RPBE": 3.03, "ωB97M-V on a cluster": 3.3}, "agreement": "The slab's 3 methods with dispersion agree on the sign, and span 0.26 eV, or 8% of r²SCAN+rVV10's value. RPBE, without dispersion, has the same sign as r²SCAN+rVV10.", "zero_point_term_to_add_eV": {"r²SCAN+rVV10": 0.0}}, {"quantity": "desorption energy of what leaves", "definition": "The energy of the products apart less that of the path's end. It includes the surface's relaxation afterwards, and no barrier to it was searched for.", "eV": {"r²SCAN+rVV10": 0.07, "CCSD(T) on a cluster": null, "HSE06-D3(BJ)": -0.02, "rev-vdW-DF2": 0.24, "RPBE": -0.14, "ωB97M-V on a cluster": null}, "agreement": "The slab's 3 methods with dispersion lie on both sides of zero, and span 0.26 eV. RPBE, without dispersion, has the opposite sign to r²SCAN+rVV10.", "zero_point_term_to_add_eV": {"r²SCAN+rVV10": -0.04}}], "notes": ["CCSD(T) on a cluster gave no energy for the surface after the step. A closed shell or a doublet on the cluster can't stand for the slab's spin.", "ωB97M-V on a cluster gave no energy for the surface after the step. A closed shell or a doublet on the cluster can't stand for the slab's spin."], "states": {"about": "All of these are r²SCAN+rVV10's, unless a key names another method. An atom's number is its place in the cell, and a bonded neighbour is any atom within about 1.3 times the sum of the covalent radii, which at a saddle can be a mere contact. Energies count from the surface before the step, with any arriving gas far away. Stiff vibrations are the harmonic ones above 1300 cm⁻¹, of the atoms around the reacting bonds alone. Bader's charges are left out where their basins were doubtful, and on a slab with covalent bonds between like atoms, where their signs can mislead. Löwdin's are on another scale, and are too positive by the electrons that their orbitals miss, as their mean shows. Atoms' moments are Hirshfeld's. A slab's gap and edges are those of the whole thin slab at its k-points, surface states and underside included, so they aren't the material's own. Those points omit Γ, so they can overstate even the slab's gap, and serve only to compare states. Where a molecule has no bound empty level, its LUMO is a state of its box. The dipole is the whole cell's, and is positive where its positive end is on top.", "in_order": [{"state": "the surface before the step", "is": "a minimum", "energy_eV": 0.0, "lengths_Å": {"F83–H84": 2.98, "Si8–H84": 1.49, "Si5–F83": 1.62}, "stiff_vibrations_per_cm": [2146, 2148, 2151, 2155, 2162], "bonded_neighbours_Å": {"Si5": "F83 1.62, Si2 2.35, Si3 2.35, Si17 2.35", "Si8": "H84 1.49, Si11 2.34, Si10 2.34, Si20 2.35", "F83": "Si5 1.62", "H84": "Si8 1.49"}, "loewdin_charges_e": {"Si5": 0.69, "Si8": 0.14, "F83": -0.48, "H84": -0.04, "mean of all atoms": 0.04}, "gap_eV": {"r²SCAN+rVV10": 2.07, "HSE06-D3(BJ)": 2.51}, "band_edges_from_the_vacuum_eV": {"r²SCAN+rVV10": {"highest_filled": -5.43, "lowest_empty": -3.36}, "HSE06-D3(BJ)": {"highest_filled": -5.67, "lowest_empty": -3.17}}, "dipole_e_Å": -0.1}, {"state": "the path's start", "is": "a minimum", "energy_eV": 0.0, "lengths_Å": {"F83–H84": 2.98, "Si8–H84": 1.49, "Si5–F83": 1.62}}, {"state": "the path's end", "is": "a minimum", "energy_eV": 3.24, "lengths_Å": {"F83–H84": 0.99, "Si8–H84": 3.41, "Si5–F83": 2.01}, "stiff_vibrations_per_cm": [2122, 2124, 2158, 2164, 2719], "bonded_neighbours_Å": {"Si5": "F83 2.01, Si17 2.32, Si3 2.33, Si2 2.34", "Si8": "Si11 2.35, Si20 2.36, Si10 2.36", "F83": "H84 0.99, Si5 2.01", "H84": "F83 0.99"}, "loewdin_charges_e": {"Si5": 0.41, "Si8": -0.25, "F83": -0.34, "H84": 0.46, "mean of all atoms": 0.04}, "gap_eV": {"r²SCAN+rVV10": 1.13, "HSE06-D3(BJ)": 1.51}, "dipole_e_Å": 0.01}, {"state": "the surface after the step", "is": "a minimum", "stiff_vibrations_per_cm": [2148, 2149, 2152, 2157], "bonded_neighbours_Å": {"Si5": "Si17 2.33, Si2 2.33, Si3 2.33", "Si8": "Si11 2.33, Si20 2.33, Si10 2.33"}, "loewdin_charges_e": {"Si5": 0.02, "Si8": 0.02, "mean of all atoms": 0.04}, "moments_muB": {"cell": 0.0, "Si8": -0.57, "Si5": 0.57}, "gap_eV": {"r²SCAN+rVV10": 1.2, "HSE06-D3(BJ)": 1.54}, "band_edges_from_the_vacuum_eV": {"r²SCAN+rVV10": {"highest_filled": -5.09, "lowest_empty": -3.89}, "HSE06-D3(BJ)": {"highest_filled": -5.27, "lowest_empty": -3.74}}, "dipole_e_Å": -0.02}, {"state": "the leaving gas", "is": "a molecule of HF", "lengths_Å": {"F83–H84": 0.92}, "stiff_vibrations_per_cm": [4095], "bonded_neighbours_Å": {"F83": "H84 0.92", "H84": "F83 0.92"}, "loewdin_charges_e": {"F83": -0.46, "H84": 0.53, "mean of all atoms": 0.04}, "homo_lumo_gap_eV": {"r²SCAN+rVV10": 9.73, "HSE06-D3(BJ)": 10.74}}]}, "structures": {"about": "Positions in Å of the reacting groups and the atoms that hold them, with the vacuum along +z. The slab is periodic in its plane, so two bonded atoms may be printed a cell apart. The minima and saddles are r²SCAN+rVV10's.", "the path's start": "Si2 3.84 1.36 14.89; Si3 7.70 1.36 14.89; Si5 5.77 2.70 14.86; Si8 3.85 6.80 14.89; Si10 1.93 8.15 14.88; Si11 5.77 8.14 14.89; Si17 5.77 4.08 12.96; Si20 3.84 5.44 12.97; F83 5.77 3.66 16.17; H84 3.84 5.93 16.10", "the path's end": "Si2 3.84 1.41 14.91; Si3 7.73 1.35 14.85; Si5 5.80 2.65 14.63; Si8 3.84 6.56 15.17; Si10 2.02 8.06 14.91; Si11 5.62 8.07 14.88; Si17 5.72 4.15 12.87; Si20 3.82 5.53 13.05; F83 6.09 3.91 16.16; H84 6.60 4.75 16.00"}, "notes_on_the_results": {"doubts": ["The products apart have unpaired spins, which the path's end lacks, and the stretch on which those unpair wasn't calculated."]}, "run_times": ["relaxations with the learned potential PET-MAD and D3(BJ) (84 atoms): 22 s on 8 vCPUs (AMD EPYC).", "search for the step's paths with the learned potential PET-MAD and D3(BJ) (84 atoms): 1,070 s on 16 vCPUs (Intel Xeon).", "r²SCAN+rVV10 relaxation in our DFT code, with the learned potential PET-MAD choosing the steps, 7 runs (82 to 84 atoms): 83 to 202 s each on 16 vCPUs (AMD EPYC, Intel Xeon).", "r²SCAN+rVV10 single point in our DFT code, with a search for lower electronic states, 10 runs (82 to 84 atoms): 84 to 396 s each on 16 vCPUs (AMD EPYC, Intel Xeon).", "r²SCAN+rVV10 search for saddles and their ends in our DFT code, with the learned potential PET-MAD choosing the steps (84 atoms): 1,942 s on 16 vCPUs (AMD EPYC).", "r²SCAN+rVV10 relaxation of a molecule in our DFT code, with the learned potential PET-MAD choosing the steps (2 atoms): 18 s on 8 vCPUs (AMD EPYC).", "r²SCAN+rVV10 single point of a molecule in our DFT code, with a search for lower electronic states (2 atoms): 15 s on 8 vCPUs (AMD EPYC).", "rev-vdW-DF2 single point of a molecule in our DFT code, with a search for lower electronic states (2 atoms): 14 s on 8 vCPUs (AMD EPYC 9755).", "RPBE single point of a molecule in our DFT code, with a search for lower electronic states (2 atoms): 9 s on 8 vCPUs (Intel Xeon).", "HSE06-D3(BJ) single point of a molecule in our DFT code, with a search for lower electronic states (2 atoms): 22 s on 8 vCPUs (Intel Xeon).", "rev-vdW-DF2 single point in our DFT code, with a search for lower electronic states (84 atoms): 60 s on 16 vCPUs (AMD EPYC).", "RPBE single point in our DFT code, with a search for lower electronic states (84 atoms): 62 s on 16 vCPUs (Intel Xeon).", "HSE06-D3(BJ) single point in our DFT code, with a search for lower electronic states (84 atoms): 15 s on one H100.", "rev-vdW-DF2 single points on 2 structures in our DFT code, with a search for lower electronic states (84 atoms): 263 s on 16 vCPUs (AMD EPYC 9755).", "RPBE single points on 2 structures in our DFT code, with a search for lower electronic states (84 atoms): 126 s on 16 vCPUs (AMD EPYC).", "HSE06-D3(BJ) single points on 2 structures in our DFT code, with a search for lower electronic states (84 atoms): 29 s on one H100.", "r²SCAN+rVV10 force constants by finite differences in our DFT code, 3 runs (82 to 84 atoms): 950 to 5,368 s each on 16 vCPUs (AMD EPYC, Intel Xeon).", "r²SCAN+rVV10 force constants by finite differences in our DFT code (2 atoms): 51 s on 8 vCPUs (Intel Xeon).", "single points of a molecule or a capped cluster in HSE06-D3(BJ), ωB97M-V, r²SCAN+rVV10, in a triple-zeta basis, in our DFT code, 3 runs (2 to 26 atoms): 3 to 39 s each on 8 vCPUs (AMD EPYC 9755).", "CCSD(T) of a molecule or a capped cluster in a triple-zeta basis, with MP2 in a quadruple-zeta one, in our DFT code, 2 runs (26 atoms): 105 to 106 s each on 32 vCPUs (AMD EPYC 9755).", "CCSD(T) of a molecule or a capped cluster in a triple-zeta basis, with MP2 in a quadruple-zeta one, in our DFT code (2 atoms): 4 s on 8 vCPUs (AMD EPYC 9755)."]}